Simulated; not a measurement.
{"formula": "Tl4ThTe4", "space_group": "C2/m", "property": "relaxed structure and formation energy", "method": {"name": "r²SCAN+rVV10", "program": "our DFT code"}, "notes": ["A learned potential took the relaxation's first steps, and DFT finished it. No distortion of lower symmetry was looked for, except any that an order of spins or orbitals brings, so the crystal may be unstable against one.", "The values with spin–orbit coupling rest on a further run, with no atom moved. All the others leave it out. In our tests on ThN and ThTe, the coupling raised the formation energy by 0.01 eV per atom in our DFT code, but by 0.06 and 0.03 in VASP.", "The hull is built from a list of measured and predicted phases of these elements, in the same method. Most of those were relaxed by a learned potential and then loosely by DFT, which in a few left the potential's cell as it was.", "In our tests the cohesive energies of Th to Cm missed by up to 1 eV per atom.", "Without spin–orbit coupling, which lowers free atoms of Tl, Pb, Bi and Po, the cohesive energy is too high.", "A label such as Tl1 counts that element's sites, in the structure's order.", "The formation energy is relative to hcp Tl, fcc Th and trigonal Te.", "Our list of phases has no other structure of this formula, so none was compared.", "Thorium has no stable isotope, so this crystal is radioactive.", "The gap in r²SCAN+rVV10 is typically 20 to 30% too narrow, by our tests.", "With spin–orbit coupling a gap in r²SCAN+rVV10 is usually too narrow, so it needn't be nearer the real one than the gap without."], "structure": {"cell": {"a": 14.793, "b": 4.615, "c": 10.99, "beta": 119.44}, "sites": [["Tl", "4i", 0.1892, 0, 0.7507], ["Tl", "4i", 0.4244, 0, 0.5953], ["Th", "2a", 0, 0, 0], ["Te", "4i", 0.1755, 0, 0.3093], ["Te", "4i", 0.3852, 0, 0.0658]], "relaxed_in": "r²SCAN+rVV10", "before_relaxation": {"source": "a calculated one from the Alexandria database", "space_group": "C2/m", "cell": {"a": 15.678, "b": 4.663, "c": 11.039, "beta": 118.66}, "sites": [["Tl", "4i", 0.2071, 0, 0.7771], ["Tl", "4i", 0.4128, 0, 0.5885], ["Th", "2a", 0, 0, 0], ["Te", "4i", 0.1726, 0, 0.3001], ["Te", "4i", 0.3989, 0, 0.0802]]}}, "values": {"formation_energy_eV_per_atom": -0.72, "energy_above_hull_meV_per_atom": 11, "cohesive_energy_eV_per_atom": 3.58, "band_gap_eV": 1.39, "gap_is_direct": false, "least_direct_gap_eV": 1.43, "density_g_per_cm3": 7.93, "volume_Å3_per_atom": 36.3, "magnetic_order": "none", "formation_energy_with_spin_orbit_eV_per_atom": -0.67, "band_gap_with_spin_orbit_eV": 1.07, "least_direct_gap_with_spin_orbit_eV": 1.09, "dimensions_of_bonding": 3, "is_polar": false, "nearest_neighbours_Å": {"Th–Te": 3.1, "Tl–Te": 3.18}, "neighbours": {"Tl1": "5 Te (1 at 3.25, 2 at 3.33 and 2 at 3.58 Å)", "Tl2": "4 Te (2 at 3.18, 1 at 3.39 and 1 at 3.47 Å) and 1 Tl at 3.74 Å [TlTe₄, all to one side, with angles of 81, 85, 93 and 159°]", "Th": "6 Te (2 at 3.10 and 4 at 3.15 Å) [ThTe₆ octahedron, angles 86 to 94°]", "Te1": "1 Th at 3.10 Å and 5 Tl (2 at 3.18, 2 at 3.33 and 1 at 3.47 Å)", "Te2": "2 Th at 3.15 Å and 4 Tl (1 at 3.25, 1 at 3.39 and 2 at 3.58 Å)"}, "lowest_mixture_of_other_formulas": [{"formula": "Tl2ThTe3", "space_group": "C2/m", "share_of_atoms": 0.667, "formation_energy_eV_per_atom": -0.927, "structure_is_from": "Alexandria"}, {"formula": "Tl2Te", "space_group": "C2/c", "share_of_atoms": 0.333, "formation_energy_eV_per_atom": -0.342, "structure_is_from": "the Materials Project"}], "energy_above_that_mixture_meV_per_atom": 11}, "notes_on_the_results": {"notes": ["Through its 5 Te, Tl1 shares edges with 5 Tl and 3 Th, and corners with 7 Tl (Tl–Te–Tl 73 to 175°) and 2 Th. Through its 4 Te, Tl2 shares edges with 3 Tl and 2 Th, and corners with 9 Tl (Tl–Te–Tl 73 to 175°) and 1 Th. Through its 6 Te, Th shares edges with 10 Tl and 2 Th, and corners with 6 Tl.", "No moments survive from a start with parallel spins.", "The band gap is indirect, from Γ to a point near k = (0.58, 0.42, 0.28). The least direct gap lies at a point near k = (0.12, 0, −0.12). Here k is in the reciprocal axes of the conventional cell."], "on_the_method": {"known_error": "On compounds with a large volume per atom in our tests, it missed measured formation enthalpies by 0.06 eV per atom and volumes by 1.7% on average. Its competing phases and elements may have used any of our builds. Put on one zero, their energies agreed within 0.13 meV per atom in nine of ten, but about one magnetic run in fifty ended in another state."}}, "run_times": {"relaxation_and_ground_state": ["The learned potential PET-MAD, first guess at the structure, which DFT may not use (9 atoms): 15 s on 4 vCPUs (AMD EPYC).", "Our DFT code, r²SCAN+rVV10 single point, 2 runs (9 atoms): 8 s (24 k-points) and 16 s (30 k-points, spin-polarised) on 4 vCPUs (AMD EPYC).", "Our DFT code, r²SCAN+rVV10 relaxation, 3 runs (9 atoms): from 10 s (30 k-points, 6 steps) to 22 s (120 k-points, 2 steps) on 16 vCPUs, summing to 43 s.", "Our DFT code, r²SCAN+rVV10 single point with band energies (9 atoms, 30 k-points, bands at 74 k-points): 18 s on 16 vCPUs (Intel Xeon).", "Our DFT code, r²SCAN+rVV10 single point with band energies, 2 runs (9 atoms, 30 k-points): 16 s (bands at 20 k-points) and 16 s (bands at 26 k-points) on 4 vCPUs (AMD EPYC).", "Our DFT code, r²SCAN+rVV10+SOC single point with band energies, 2 runs (9 atoms, 24 k-points): 10 s (bands at 13 k-points) and 12 s (with a search for the band edges over many further k-points) on 16 vCPUs (AMD EPYC).", "Together these used 27 vCPU-minutes."]}}